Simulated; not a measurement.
{"formula": "ScNi6P4", "space_group": "P-6m2", "property": "plasma frequency and Fermi velocity", "method": {"name": "r²SCAN", "program": "The DFT code and BoltzTraP2 26.3.1", "known_error": "In our tests on 28 metals, its plasma frequencies missed the measured ones by 13% in the median and were mostly too high, most of all in the magnets Fe and FeSn, at 1.7 and 2.6 times the measured."}, "notes": ["BoltzTraP2 interpolated the bands from 140 irreducible k-points. The sums over the Fermi surface are at 300 K, without spin–orbit coupling. The plasma frequency is Drude's, unscreened. All electrons are taken to have one mean free path λ, which isn't calculated. Correlations that make electrons heavier are left out."], "values": {"plasma_frequency_eV": 3.3, "rms_fermi_velocity_1e5_m_per_s": 3.62, "resistivity_times_mean_free_path_1e-16_ohm_m2": 17.2, "lowest_plasma_frequency_eV": 2.99, "highest_plasma_frequency_eV": 3.84, "resistivity_times_mean_free_path_along_best_axis_1e-16_ohm_m2": 13.0, "resistivity_times_mean_free_path_along_worst_axis_1e-16_ohm_m2": 20.5}, "structure": {"cell": {"a": 6.554, "c": 3.491}, "sites": [["Sc", "1a", 0, 0, 0], ["Ni", "3j", 0.5366, 0.4634, 0], ["Ni", "3k", 0.2004, 0.7996, 0.5], ["P", "1c", "1/3", "2/3", 0], ["P", "3k", 0.8156, 0.1844, 0.5]], "relaxed_in": "r²SCAN", "starting_structure": "a calculated one from the Alexandria database"}, "ground_state": {"method": "r²SCAN", "program": "dft", "energy_above_hull_meV_per_atom": 57, "magnetic_order": "none"}, "notes_on_the_results": {"notes": ["The plasma frequency is 2.99 eV in the ab plane and 3.84 along c, with a root mean square of 3.30. On their own k-mesh, these sums have 0.37 states per eV and atom at the Fermi level.", "The resistivity times λ is 20.5 × 10⁻¹⁶ Ω m² in the ab plane and 13.0 along c, with a harmonic mean of 17.2."]}, "run_times": {"this_property": ["r²SCAN single point with band energies (11 atoms, 396 k-points, bands at 56 k-points): 20 s on 4 vCPUs (AMD EPYC).", "r²SCAN single point with band energies, 2 runs (11 atoms, 396 k-points): 14 s (bands at 140 k-points) and 21 s (bands at 320 k-points) on 16 vCPUs (AMD EPYC).", "BoltzTraP2, band interpolation and Boltzmann transport, 2 runs (11 atoms): 3 s (6 bands, 56 irreducible k-points) and 3 s (7 bands, 140 irreducible k-points) on 4 vCPUs (Intel Xeon).", "Together these used 11 vCPU-minutes."]}}